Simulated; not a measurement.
{"formula": "SrScBS4", "space_group": "P2_1/m", "property": "relaxed structure and formation energy", "method": {"name": "r²SCAN", "program": "dft", "known_error": "On compounds other than oxides and halides in our tests, it missed measured formation enthalpies by 0.06 eV per atom and volumes by 1.6% on average. Its competing phases and elements may have used any of our builds. Put on one zero, their energies agreed within 0.13 meV per atom in nine of ten, but about one magnetic run in fifty ended in another state."}, "notes": ["A learned potential took the relaxation's first steps, and DFT finished it. No distortion of lower symmetry was looked for, except any that an order of spins or orbitals brings, so the crystal may be unstable against one.", "The hull is built from a list of measured and predicted phases of these elements, in the same method. Most of those were relaxed by a learned potential and then loosely by DFT, which in a few left the potential's cell as it was.", "In our tests the cohesive energies of 22 transition metals missed by 0.4 eV per atom on average, and a compound carries its elements' errors in proportion.", "A label such as S1 counts that element's sites, in the structure's order.", "Our list of phases has no other structure of this formula, so none was compared.", "The gap in r²SCAN is typically 20 to 30% too narrow, by our tests."], "structure": {"cell": {"a": 5.992, "b": 6.264, "c": 7.788, "beta": 107.39}, "sites": [["Sr", "2e", 0.2315, 0.25, 0.433], ["Sc", "2e", 0.269, 0.25, 0.9464], ["B", "2e", 0.7216, 0.25, 0.8228], ["S", "2e", 0.9111, 0.25, 0.6576], ["S", "2e", 0.9194, 0.25, 0.0668], ["S", "4f", 0.4873, 0.509, 0.2194]], "relaxed_in": "r²SCAN", "before_relaxation": {"source": "a calculated one from the Alexandria database", "space_group": "P2_1/m", "cell": {"a": 6.014, "b": 6.275, "c": 7.821, "beta": 107.28}, "sites": [["Sr", "2e", 0.2296, 0.25, 0.432], ["Sc", "2e", 0.269, 0.25, 0.9465], ["B", "2e", 0.7217, 0.25, 0.8226], ["S", "2e", 0.9118, 0.25, 0.6586], ["S", "2e", 0.918, 0.25, 0.066], ["S", "4f", 0.4866, 0.5092, 0.2195]]}}, "values": {"formation_energy_eV_per_atom": -1.626, "energy_above_hull_meV_per_atom": 81, "cohesive_energy_eV_per_atom": 5.03, "band_gap_eV": 1.6, "gap_is_direct": false, "least_direct_gap_eV": 1.81, "density_g_per_cm3": 3.23, "volume_Å3_per_atom": 19.92, "magnetic_order": "none", "dimensions_of_bonding": 3, "is_polar": false, "nearest_neighbours_Å": {"B–S": 1.92, "Sc–S": 2.54, "Sr–S": 2.91}, "neighbours": {"Sr": "8 S at 2.91 to 3.27 Å", "Sc": "8 S (6 at 2.54 to 2.68 and 2 at 3.32 Å) [1 more S at 3.73 Å]", "B": "4 S (1 at 1.92, 2 at 1.93 and 1 at 1.95 Å)", "S1": "1 B at 1.95 Å, 1 Sc at 2.60 Å (B–S–Sc 86°) and 3 Sr (1 at 2.96 and 2 at 3.27 Å)", "S2": "1 B at 1.92 Å, 3 Sc (1 at 2.54 and 2 at 3.32 Å) and 1 Sr at 2.91 Å", "S3": "1 B at 1.93 Å, 2 Sc at 2.68 Å and 2 Sr at 3.05 and 3.12 Å"}, "shortest_distances_of_other_pairs_Å": {"Sc–B": 3.13, "Sr–B": 3.54, "Sr–Sc": 3.86}, "lowest_mixture_of_other_formulas": [{"formula": "SrB2S4", "space_group": "P2_1/c", "share_of_atoms": 0.5, "formation_energy_eV_per_atom": -1.101, "structure_is_from": "the Materials Project"}, {"formula": "SrSc2S4", "space_group": "Pnma", "share_of_atoms": 0.5, "formation_energy_eV_per_atom": -2.312, "structure_is_from": "the Materials Project"}], "energy_above_that_mixture_meV_per_atom": 81}, "notes_on_the_results": {"notes": ["Through its 8 S, Sr shares faces with 2 Sc, edges with 4 Sr, 2 Sc and 3 B, and corners with 2 Sr, 4 Sc and 2 B. Through its 8 S, Sc shares faces with 2 Sr, edges with 2 Sr, 4 Sc and 4 B, and corners with 4 Sr and 2 Sc. Through its 4 S, B shares edges with 3 Sr and 4 Sc, and corners with 2 Sr.", "The formation energy is relative to fcc Sr (ferromagnetic in r²SCAN, unlike the real metal; the moments lower that metal by about 8 meV per Sr atom), hcp Sc (ferromagnetic in r²SCAN, unlike the real metal; the moments lower that metal by about 40 meV per Sc atom), α-rhombohedral B and orthorhombic S₈.", "No moments survive from a start with parallel spins.", "The band gap is indirect, from Γ to the zone-boundary point k = (0.5, 0, 0). The least direct gap lies at a point near k = (0.32, 0, −0.08). Here k is in the reciprocal axes of the conventional cell."]}, "run_times": {"relaxation_and_ground_state": ["The learned potential PET-MAD, first guess at the structure, which DFT may not use (14 atoms): 14 s on 4 vCPUs (AMD EPYC).", "r²SCAN single point (14 atoms, 36 k-points, spin-polarised): 12 s on 4 vCPUs (AMD EPYC).", "r²SCAN single point (14 atoms, 150 k-points): 8 s on 16 vCPUs (AMD EPYC).", "r²SCAN relaxation (14 atoms, 36 k-points, 5 steps): 7 s on 16 vCPUs (AMD EPYC).", "r²SCAN single point with band energies (14 atoms, 36 k-points, bands at 100 k-points): 9 s on 16 vCPUs (AMD EPYC).", "r²SCAN single point with band energies (14 atoms, 36 k-points, bands at 30 k-points): 16 s on 4 vCPUs (AMD EPYC).", "Together these used 9.2 vCPU-minutes."]}}